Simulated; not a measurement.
{"formula": "ZnTa2O6", "space_group": "Pbcn", "property": "band gap under pressure", "method": {"name": "r²SCAN, from cells of slightly less and more volume with the shape and atoms relaxed, at 0 K", "program": "dft", "known_error": "In our tests of r²SCAN on nine mostly stiff crystals without moments, the gap's dE/d ln V was on average 1.0 eV from the measured one and its dE/dP 7 meV per GPa, though a soft crystal's error per GPa can be many times that."}, "notes": ["The slopes leave out spin–orbit coupling, which can change them.", "The remaining notes are on the crystal's structure and ground state.", "In a wide-gap oxide of Ti, V, Nb, Ta, Mo or W, the gap in r²SCAN is typically 0 to 15% below the measured edge of absorption, by our tests."], "caution": "Some of these results are doubtful; see the notes after them.", "values": {"gap_slope_with_pressure_meV_per_GPa": -8.4, "gap_slope_with_log_volume_eV": 1.52, "least_direct_gap_slope_with_log_volume_eV": 0.79, "hydrostatic_bulk_modulus_GPa": 181}, "structure": {"cell": {"a": 4.707, "b": 17.119, "c": 5.059}, "sites": [["Zn", "4c", 0, 0.1022, 0.25], ["Ta", "4c", 0, 0.444, 0.25], ["Ta", "4c", 0, 0.7802, 0.25], ["O", "8d", 0.2188, 0.4646, 0.5719], ["O", "8d", 0.2299, 0.1286, 0.5987], ["O", "8d", 0.239, 0.2106, 0.0738]], "relaxed_in": "r²SCAN", "starting_structure": "a measured one from the Crystallography Open Database"}, "ground_state": {"method": "r²SCAN", "program": "dft", "energy_above_hull_meV_per_atom": 0, "band_gap_eV": 3.53, "band_gap_with_spin_orbit_eV": 3.44, "magnetic_order": "none"}, "notes_on_the_results": {"notes": ["With 2% less and more volume (steps of 0.02 in ln V), and the shape and atoms relaxed, the pressure changes by +3.83 and −3.41 GPa, which is a bulk modulus of 181 GPa. Each 1% of volume changes a by 0.35%, b by 0.42% and c by 0.23%.", "The r²SCAN gap changes by −30 meV when squeezed and by +31 meV when stretched, so dE/d ln V is 1.52 eV and dE/dP is −8.4 meV per GPa.", "The least direct gap changes by −14 meV when squeezed and by +17 meV when stretched, so its dE/d ln V is 0.79 eV and its dE/dP is −4.4 meV per GPa.", "A slope of under 1 eV in the volume is within the method's error, so even its sign is unsure."]}, "run_times": {"this_property": ["r²SCAN relaxation in a fixed cell, 8 runs (36 atoms, 112 k-points): from 18 s (1 step) to 3.6 min (7 steps) on 16 vCPUs, summing to 9.7 min.", "r²SCAN single point with band energies, 3 runs (36 atoms, 24 k-points, bands at 51 k-points): 13 to 25 s each on 16 vCPUs, summing to 52 s.", "Together these used 2.8 vCPU-hours."]}}